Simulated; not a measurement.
{"material": "Ti₂Pd₃ on ZnO(0001)", "family": "contacts to zinc oxide and gallium oxide", "design": {"semiconductor": "ZnO", "face": "(0001)", "contact": "Ti2Pd3"}, "name": "Ti₂Pd₃ on ZnO(0001)", "semiconductor": "ZnO", "semiconductor_face": "(0001)", "contact": "Ti2Pd3", "contact_structure": "relaxed from COD 1522188", "contact_space_group": "Cmcm", "spin": "none, so any magnetic order is left out", "terminating_element": null, "segregated_element": null, "method": "Periodic cells of alternating semiconductor and contact, each with two interfaces and its own orientation of the contact, which takes the strain. The learned potential PET-MAD chose each cell's endings and arrangement. Our DFT code then relaxed all but the semiconductor's middle in r²SCAN (PAW, 480 eV). A barrier joins r²SCAN's Fermi level to the bulk's HSE06 band edges through the electrostatic potential in that middle, with spin–orbit coupling in the valence edge. It is the named face's, and the interface energy is the mean of that face's and the opposite one's. The interface energy is against the bulk semiconductor and the strained contact, whose strain energy is the learned potential's, at the chemical potentials given, which are in the middle of any range that is left free, and against the pure element for any added atoms. That with no reservoir has each cell at the potentials that favour it least, of those that the two crystals allow. A relaxation has settled once its forces are under 0.12 eV/Å and the next step promises under 0.03 eV, or once they are under 0.35 eV/Å and two steps have gained under 0.03 eV.", "check_against_measurements": {"summary": "This method failed its comparison with measurements on such contacts. Against published electron barriers of 28 contacts on ZnO and β-Ga₂O₃, it was 0.57 eV off (root mean square), and 0.28 eV too low on average. The difference between two contacts was 0.75 eV off, which is worse than the 0.25 eV of predicting none, as it makes barriers vary with the metal far more than measured ones do. Compounds and interface energies are unchecked. That comparison came before the search was made to favour stoichiometric faces, and a rerun of most of its cases was still worse than predicting none. The calculated gaps of ZnO and β-Ga₂O₃ are only 2.50 and 4.19 eV, against a measured 3.35 (as quoted in Allen's thesis, University of Canterbury, 2008) and 4.88 (as quoted by Mock et al., Physical Review B 96, 245205, 2017), so hole barriers are probably too low. So these values are this method's, and aren't known to be a real contact's.", "properties": {}}, "notes": ["on this polar face the barrier is rough, as the potential's slope in the semiconductor's middle is followed in a straight line to the face", "every interface is clean and at 0 K; the search lets the outer 3 to 4 Å of each crystal mix, which for a reactive metal can take up most or all of the contact, as that may be only 11 Å thick", "the search is short and can miss the lowest arrangement, and the barriers have no image lowering or band bending", "the k-mesh is shifted to leave out the zone's centre, so states at a band's very edge aren't sampled; a negative barrier means that the Fermi level lies in the band, and its size is rough", "VASP supplied the band edges' small steps from the k-mesh to the true extrema, and the spin–orbit shift", "in choosing the cells, any more or less O than a stoichiometric face has was priced at whichever end of the semiconductor's range of chemical potentials favours it least", "the search could add or remove outer atoms, so the element that meets the contact needn't be the one that usually ends this face"], "caution": "Some of these results are doubtful; see the notes after them.", "electron_barrier_eV": -0.32, "hole_barrier_eV": 2.82, "hse06_band_gap_eV": 2.5, "interface_energy_J_per_m2": -1.42, "interface_energy_with_no_reservoir_J_per_m2": 0.08, "values_are": "means over the cells", "cells_without_a_result": 0, "barrier_standard_error_eV": 0.27, "barrier_standard_error_is": "from the 0.27 eV by which such a contact's cells usually scatter", "chemical_potentials_against_the_elements_eV": {"Zn": -1.64, "O": -1.64, "Ti": -0.79, "Pd": -0.52}, "cells": [{"contact_face": "(110)", "contact_strains_percent": [-1.3, -6.8], "area_angstrom2": 63.6, "formula": "O62Pd38Ti28Zn56", "electron_barrier_eV": -0.32, "hole_barrier_eV": 2.82, "interface_energy_J_per_m2": -1.42, "rough_electron_barrier_at_the_opposite_face_eV": -0.47, "depth_of_the_deepest_atom_whose_bonding_differs_from_the_bulks_angstrom": 5.1, "k_mesh": [4, 4, 1], "largest_force_eV_per_angstrom": 0.11, "relaxation_settled": true, "thickest_mixed_layer_angstrom": 2.7, "contact_atoms": 66, "contact_atoms_over_3.6_angstrom_from_the_semiconductors": 39, "structure_from_the_learned_potential": {"lattice_angstrom": [[-1.619, 8.415, 0.0], [-6.478, -5.61, 0.0], [-2.981, -2.075, 37.899]], "species": ["Pd", "Pd", "Pd", "Pd", "Pd", "Pd", "Ti", "Ti", "Pd", "Pd", "Ti", "O", "Pd", "O", "Ti", "Ti", "Zn", "Pd", "Ti", "O", "Zn", "Ti", "O", "O", "O", "O", "O", "Zn", "Zn", "Zn", "Zn", "Zn", "O", "O", "O", "O", "O", "O", "O", "Zn", "Zn", "Zn", "Zn", "Zn", "Zn", "Zn", "O", "O", "O", "O", "O", "O", "O", "Zn", "Zn", "Zn", "Zn", "Zn", "Zn", "Zn", "O", "O", "O", "O", "O", "O", "O", "Zn", "Zn", "Zn", "Zn", "Zn", "Zn", "Zn", "O", "O", "O", "O", "O", "O", "O", "Zn", "Zn", "Zn", "Zn", "Zn", "Zn", "Zn", "O", "O", "O", "O", "O", "O", "O", "Zn", "Zn", "Zn", "Zn", "Zn", "Zn", "Zn", "O", "O", "O", "O", "O", "O", "O", "Zn", "Zn", "Zn", "Zn", "Zn", "Zn", "Zn", "Zn", "Zn", "Zn", "O", "O", "O", "Zn", "O", "Zn", "Zn", "O", "O", "Zn", "O", "Ti", "O", "O", "O", "O", "Pd", "Ti", "O", "Ti", "Ti", "Pd", "Ti", "Pd", "Pd", "Pd", "Pd", "Pd", "Pd", "Ti", "Ti", "Pd", "Pd", "Pd", "Pd", "Ti", "Ti", "Ti", "Ti", "Pd", "Pd", "Pd", "Pd", "Ti", "Ti", "Pd", "Pd", "Pd", "Pd", "Ti", "Ti", "Pd", "Pd", "Pd", "Pd", "Ti", "Ti", "Ti", "Ti", "Pd", "Pd", "Pd", "Pd", "Ti", "Ti"], "cartesian_positions_angstrom": [[-2.647, 6.75, -14.719], [-6.475, 1.62, -14.49], [-2.602, 3.812, -15.382], [-5.704, 4.196, -14.954], [-6.112, -2.19, -15.203], [-2.592, 0.606, -14.967], [-3.584, -1.718, -14.726], [-0.14, 0.823, -14.441], [-4.026, 2.262, -13.569], [-1.026, 4.934, -13.281], [-1.999, 2.84, -12.431], [-6.9, -3.729, -12.889], [-3.94, 5.023, -12.995], [-4.188, -1.1, -12.93], [-5.364, 0.378, -12.504], [-5.396, -2.616, -12.559], [-5.959, 3.256, -12.411], [-1.565, 7.282, -12.006], [-2.478, -0.386, -12.178], [-2.697, 3.601, -10.778], [-1.447, 5.069, -10.452], [-3.637, 2.071, -10.152], [-4.861, 0.6, -10.676], [-2.163, 1.192, -11.097], [-5.336, -2.874, -10.725], [-2.924, -1.488, -10.598], [-5.207, 3.084, -10.342], [-6.52, -4.444, -10.254], [-6.625, 1.729, -9.961], [-4.802, 4.968, -10.296], [-4.804, -1.18, -9.89], [-2.773, 7.297, -9.829], [-6.521, -3.825, -8.313], [-3.288, 1.874, -8.324], [-6.467, 1.853, -8.025], [-4.832, 4.786, -8.244], [-4.879, -0.968, -8.017], [-1.582, 4.711, -8.34], [-1.582, -0.928, -7.988], [-1.565, 2.857, -7.651], [-3.24, -0.023, -7.47], [-4.912, 2.944, -7.53], [-4.908, -2.9, -7.52], [-6.528, -0.03, -7.442], [-6.447, -5.572, -7.385], [-3.192, 5.553, -7.488], [-4.877, -2.826, -5.567], [-6.485, -0.012, -5.502], [-3.237, 0.023, -5.534], [-4.84, 2.823, -5.585], [0.01, 0.013, -5.463], [-1.627, 2.808, -5.674], [-3.235, 5.592, -5.54], [-6.51, -3.712, -4.883], [-1.625, 4.647, -4.886], [-4.852, -0.952, -4.896], [-6.446, 1.867, -4.886], [-1.623, -0.949, -4.889], [-3.226, 1.894, -4.9], [-4.87, 4.681, -4.885], [-6.478, -3.74, -2.929], [-1.619, 4.675, -2.929], [-4.858, -0.935, -2.929], [-6.478, 1.87, -2.929], [-1.619, -0.935, -2.929], [-3.239, 1.87, -2.929], [-4.858, 4.675, -2.929], [-4.858, -2.805, -2.296], [-6.478, 0.0, -2.296], [-3.239, 0.0, -2.296], [-4.858, 2.805, -2.296], [0.0, 0.0, -2.296], [-1.619, 2.805, -2.296], [-3.239, 5.61, -2.296], [-4.858, -2.805, -0.316], [-6.478, 0.0, -0.316], [-3.239, 0.0, -0.316], [-4.858, 2.805, -0.316], [0.0, 0.0, -0.316], [-1.619, 2.805, -0.316], [-3.239, 5.61, -0.316], [-6.478, -3.74, 0.316], [-1.619, 4.675, 0.316], [-4.858, -0.935, 0.316], [-6.478, 1.87, 0.316], [-1.619, -0.935, 0.316], [-3.239, 1.87, 0.316], [-4.858, 4.675, 0.316], [-6.478, -3.74, 2.296], [-1.619, 4.675, 2.296], [-4.858, -0.935, 2.296], [-6.478, 1.87, 2.296], [-1.619, -0.935, 2.296], [-3.239, 1.87, 2.296], [-4.858, 4.675, 2.296], [-4.858, -2.805, 2.929], [-6.478, 0.0, 2.929], [-3.239, 0.0, 2.929], [-4.858, 2.805, 2.929], [0.0, 0.0, 2.929], [-1.619, 2.805, 2.929], [-3.239, 5.61, 2.929], [-4.865, -2.811, 4.918], [-6.47, -0.014, 4.979], [-3.23, 0.048, 4.914], [-4.857, 2.792, 4.931], [0.007, -0.029, 4.954], [-1.609, 2.798, 4.894], [-3.279, 5.647, 4.904], [-6.476, -3.753, 5.506], [-1.686, 4.675, 5.444], [-4.793, -0.948, 5.511], [-6.471, 1.863, 5.472], [-1.653, -0.917, 5.567], [-3.186, 1.863, 5.678], [-4.866, 4.685, 5.516], [-4.429, 2.641, 7.63], [-1.881, 2.663, 7.781], [-6.533, -0.243, 7.824], [-1.768, 4.663, 7.436], [-4.827, -1.06, 7.509], [-6.56, -3.786, 7.505], [-3.318, -0.328, 8.57], [-4.886, 4.558, 7.515], [-3.315, 5.566, 8.284], [-4.877, -2.95, 8.139], [-6.387, 1.822, 7.834], [-1.695, -0.914, 7.542], [-0.12, 0.008, 8.188], [-4.116, 1.442, 9.355], [-6.077, 1.608, 9.863], [-6.521, -0.251, 9.907], [-1.78, 2.899, 9.845], [-5.362, -2.905, 10.106], [-7.894, 2.239, 10.111], [-2.39, -1.8, 10.444], [-6.815, -1.88, 10.748], [-5.221, 3.294, 10.582], [-3.338, 2.598, 10.831], [-4.068, -3.43, 11.367], [-4.313, 0.036, 11.326], [-1.965, 7.524, 11.875], [-2.734, 4.865, 12.226], [-5.782, 2.16, 12.46], [-2.193, 1.108, 12.635], [-5.49, -1.697, 13.052], [-2.792, -1.545, 13.099], [-6.015, -4.319, 13.052], [-1.302, 3.219, 13.748], [-4.429, 0.482, 13.894], [-7.178, 0.279, 13.894], [-3.827, 3.036, 14.136], [-0.889, -0.438, 14.724], [-4.035, -3.384, 14.738], [-6.474, 2.586, 14.975], [-3.096, 5.494, 14.857], [-5.848, -1.283, 15.868], [-2.574, 1.499, 15.949], [-3.296, -0.974, 15.82], [-6.493, -3.778, 15.846], [-4.97, 0.966, 17.057], [-1.713, 3.782, 16.926], [-7.595, 0.814, 16.906], [-4.435, 3.572, 16.843], [-4.534, -2.796, 17.513], [-1.284, 0.011, 17.588], [-6.722, 3.027, 17.824], [-3.492, 5.819, 17.586], [-3.548, -0.694, 18.497], [-6.767, -3.451, 18.486], [-6.211, -0.852, 18.893], [-2.979, 1.97, 18.812], [-1.588, 6.901, 19.494], [-4.838, 4.154, 19.479], [-5.508, 1.654, 19.683], [-2.325, 4.464, 19.338], [-4.751, -2.55, 20.734], [-1.562, 0.287, 20.613], [-2.176, -2.201, 20.98], [-5.503, -4.948, 20.904], [-4.165, -0.079, 20.939], [-0.969, 2.917, 20.896], [-7.415, -0.015, 21.675], [-3.743, 3.415, 21.748]]}, "structure_relaxed_in_r2scan": {"lattice_angstrom": [[-1.619, 8.415, 0.0], [-6.478, -5.61, 0.0], [-2.953, -2.118, 37.888]], "species": ["Pd", "Pd", "Pd", "Pd", "Pd", "Pd", "Ti", "Ti", "Pd", "Pd", "Ti", "O", "Pd", "O", "Ti", "Ti", "Zn", "Pd", "Ti", "O", "Zn", "Ti", "O", "O", "O", "O", "O", "Zn", "Zn", "Zn", "Zn", "Zn", "O", "O", "O", "O", "O", "O", "O", "Zn", "Zn", "Zn", "Zn", "Zn", "Zn", "Zn", "O", "O", "O", "O", "O", "O", "O", "Zn", "Zn", "Zn", "Zn", "Zn", "Zn", "Zn", "O", "O", "O", "O", "O", "O", "O", "Zn", "Zn", "Zn", "Zn", "Zn", "Zn", "Zn", "O", "O", "O", "O", "O", "O", "O", "Zn", "Zn", "Zn", "Zn", "Zn", "Zn", "Zn", "O", "O", "O", "O", "O", "O", "O", "Zn", "Zn", "Zn", "Zn", "Zn", "Zn", "Zn", "O", "O", "O", "O", "O", "O", "O", "Zn", "Zn", "Zn", "Zn", "Zn", "Zn", "Zn", "Zn", "Zn", "Zn", "O", "O", "O", "Zn", "O", "Zn", "Zn", "O", "O", "Zn", "O", "Ti", "O", "O", "O", "O", "Pd", "Ti", "O", "Ti", "Ti", "Pd", "Ti", "Pd", "Pd", "Pd", "Pd", "Pd", "Pd", "Ti", "Ti", "Pd", "Pd", "Pd", "Pd", "Ti", "Ti", "Ti", "Ti", "Pd", "Pd", "Pd", "Pd", "Ti", "Ti", "Pd", "Pd", "Pd", "Pd", "Ti", "Ti", "Pd", "Pd", "Pd", "Pd", "Ti", "Ti", "Ti", "Ti", "Pd", "Pd", "Pd", "Pd", "Ti", "Ti"], "cartesian_positions_angstrom": [[-2.673, 6.741, -14.73], [-6.485, 1.646, -14.49], [-2.636, 3.829, -15.41], [-5.674, 4.199, -14.983], [-6.123, -2.171, -15.21], [-2.559, 0.594, -14.954], [-3.595, -1.716, -14.71], [-0.108, 0.804, -14.415], [-4.026, 2.227, -13.604], [-1.068, 4.944, -13.324], [-2.008, 2.824, -12.428], [-6.898, -3.762, -12.864], [-3.946, 4.99, -13.002], [-4.17, -1.11, -12.881], [-5.394, 0.374, -12.512], [-5.444, -2.576, -12.569], [-5.909, 3.281, -12.406], [-1.529, 7.311, -12.025], [-2.468, -0.424, -12.168], [-2.663, 3.574, -10.788], [-1.453, 5.097, -10.525], [-3.638, 2.054, -10.159], [-4.838, 0.598, -10.687], [-2.138, 1.183, -11.102], [-5.322, -2.904, -10.724], [-2.925, -1.494, -10.59], [-5.169, 3.085, -10.329], [-6.53, -4.452, -10.261], [-6.652, 1.761, -9.975], [-4.808, 4.977, -10.304], [-4.814, -1.188, -9.907], [-2.755, 7.29, -9.837], [-6.519, -3.825, -8.305], [-3.289, 1.869, -8.327], [-6.465, 1.852, -8.034], [-4.832, 4.791, -8.237], [-4.879, -0.966, -8.029], [-1.583, 4.707, -8.341], [-1.586, -0.924, -7.992], [-1.567, 2.86, -7.663], [-3.243, -0.02, -7.478], [-4.906, 2.942, -7.537], [-4.909, -2.896, -7.526], [-6.532, -0.03, -7.457], [-6.447, -5.574, -7.385], [-3.184, 5.554, -7.496], [-4.874, -2.825, -5.564], [-6.485, -0.012, -5.506], [-3.24, 0.019, -5.535], [-4.84, 2.821, -5.585], [0.012, 0.013, -5.458], [-1.626, 2.806, -5.673], [-3.232, 5.594, -5.54], [-6.51, -3.709, -4.89], [-1.625, 4.645, -4.894], [-4.854, -0.95, -4.903], [-6.445, 1.867, -4.893], [-1.623, -0.947, -4.895], [-3.224, 1.895, -4.908], [-4.865, 4.682, -4.894], [-6.478, -3.74, -2.929], [-1.619, 4.675, -2.929], [-4.858, -0.935, -2.929], [-6.478, 1.87, -2.929], [-1.619, -0.935, -2.929], [-3.239, 1.87, -2.929], [-4.858, 4.675, -2.929], [-4.858, -2.805, -2.296], [-6.478, 0.0, -2.296], [-3.239, 0.0, -2.296], [-4.858, 2.805, -2.296], [0.0, 0.0, -2.296], [-1.619, 2.805, -2.296], [-3.239, 5.61, -2.296], [-4.858, -2.805, -0.316], [-6.478, 0.0, -0.316], [-3.239, 0.0, -0.316], [-4.858, 2.805, -0.316], [0.0, 0.0, -0.316], [-1.619, 2.805, -0.316], [-3.239, 5.61, -0.316], [-6.478, -3.74, 0.316], [-1.619, 4.675, 0.316], [-4.858, -0.935, 0.316], [-6.478, 1.87, 0.316], [-1.619, -0.935, 0.316], [-3.239, 1.87, 0.316], [-4.858, 4.675, 0.316], [-6.478, -3.74, 2.296], [-1.619, 4.675, 2.296], [-4.858, -0.935, 2.296], [-6.478, 1.87, 2.296], [-1.619, -0.935, 2.296], [-3.239, 1.87, 2.296], [-4.858, 4.675, 2.296], [-4.858, -2.805, 2.929], [-6.478, 0.0, 2.929], [-3.239, 0.0, 2.929], [-4.858, 2.805, 2.929], [0.0, 0.0, 2.929], [-1.619, 2.805, 2.929], [-3.239, 5.61, 2.929], [-4.864, -2.805, 4.908], [-6.471, -0.0, 4.968], [-3.236, 0.062, 4.904], [-4.865, 2.788, 4.926], [0.011, -0.028, 4.939], [-1.604, 2.808, 4.884], [-3.287, 5.652, 4.892], [-6.471, -3.753, 5.514], [-1.686, 4.69, 5.45], [-4.794, -0.938, 5.526], [-6.475, 1.87, 5.53], [-1.656, -0.907, 5.578], [-3.188, 1.881, 5.67], [-4.866, 4.682, 5.531], [-4.44, 2.632, 7.66], [-1.884, 2.683, 7.772], [-6.55, -0.226, 7.841], [-1.78, 4.675, 7.43], [-4.848, -1.055, 7.507], [-6.579, -3.78, 7.504], [-3.336, -0.394, 8.638], [-4.909, 4.541, 7.51], [-3.345, 5.59, 8.303], [-4.887, -2.95, 8.142], [-6.401, 1.827, 7.801], [-1.706, -0.888, 7.53], [-0.138, 0.006, 8.21], [-4.137, 1.471, 9.344], [-6.082, 1.609, 9.899], [-6.517, -0.249, 9.892], [-1.787, 2.871, 9.822], [-5.398, -2.911, 10.088], [-7.873, 2.265, 10.116], [-2.382, -1.833, 10.499], [-6.842, -1.889, 10.712], [-5.235, 3.303, 10.604], [-3.344, 2.617, 10.818], [-4.092, -3.407, 11.357], [-4.263, 0.037, 11.33], [-1.989, 7.568, 11.895], [-2.702, 4.851, 12.227], [-5.785, 2.156, 12.457], [-2.194, 1.135, 12.691], [-5.514, -1.677, 13.043], [-2.794, -1.532, 13.126], [-6.013, -4.299, 13.072], [-1.287, 3.26, 13.751], [-4.439, 0.462, 13.865], [-7.178, 0.311, 13.924], [-3.823, 3.013, 14.154], [-0.848, -0.469, 14.762], [-4.021, -3.374, 14.765], [-6.443, 2.633, 14.932], [-3.119, 5.478, 14.834], [-5.801, -1.307, 15.845], [-2.525, 1.484, 15.907], [-3.283, -0.959, 15.844], [-6.483, -3.774, 15.868], [-4.974, 0.979, 16.967], [-1.708, 3.795, 16.856], [-7.595, 0.826, 16.912], [-4.411, 3.568, 16.882], [-4.519, -2.803, 17.538], [-1.278, 0.015, 17.62], [-6.703, 3.017, 17.85], [-3.47, 5.814, 17.601], [-3.553, -0.686, 18.508], [-6.767, -3.445, 18.504], [-6.22, -0.831, 18.773], [-2.975, 1.977, 18.729], [-1.57, 6.881, 19.515], [-4.819, 4.132, 19.514], [-5.469, 1.629, 19.681], [-2.308, 4.442, 19.331], [-4.742, -2.565, 20.71], [-1.565, 0.287, 20.596], [-2.169, -2.202, 20.965], [-5.501, -4.956, 20.894], [-4.169, -0.107, 20.951], [-0.947, 2.923, 20.908], [-7.366, -0.05, 21.653], [-3.705, 3.399, 21.757]]}}], "notes_on_the_results": {"notes": ["in cell 1 one or more of the contact's atoms have at least four O neighbours, as in their oxide, which the mixed layer's thickness can miss; the barrier is that of this reacted interface", "in cell 1 the two interfaces together hold much more O than the semiconductor's formula gives, as the search could add and remove atoms; a real contact with less O to draw on could have another barrier", "at electron barriers under 0.37 eV the Fermi level is inside r²SCAN's own conduction band, whose electrons may hold the barrier up", "in its cell the two crystals have mixed, so the interface isn't abrupt: the barrier there is that of the mixed layer found, and not of the contact's own crystal and face, and the interface energy includes the heat of that reaction, as far as this thin cell and short search let it go", "the search could add or remove atoms at the chemical potentials given, as if from a reservoir, and the interface energy includes what that gained; had the two crystals been their only source, with pure elements left over, the same cells would give 0.08 J/m², or less if those elements reacted in turn"]}, "run_times": ["structure search with the learned potential PET-MAD (184 atoms): 1,067 s on 16 vCPUs (AMD EPYC).", "r²SCAN relaxation in our DFT code (184 atoms): 477 s on 16 vCPUs (Intel Xeon).", "r²SCAN single point in our DFT code (184 atoms): 1,191 s on 16 vCPUs (AMD EPYC)."]}